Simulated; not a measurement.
{"formula": "ZrNi4Ga2Al", "space_group": "R-3m", "property": "plasma frequency and Fermi velocity", "method": {"name": "r²SCAN", "program": "The DFT code and BoltzTraP2 26.3.1", "known_error": "In our tests on 28 metals, its plasma frequencies missed the measured ones by 13% in the median and were mostly too high, most of all in the magnets Fe and FeSn, at 1.7 and 2.6 times the measured."}, "notes": ["BoltzTraP2 interpolated the bands from 540 irreducible k-points. The sums over the Fermi surface are at 300 K, without spin–orbit coupling. The plasma frequency is Drude's, unscreened. All electrons are taken to have one mean free path λ, which isn't calculated. Correlations that make electrons heavier are left out."], "values": {"plasma_frequency_eV": 4.97, "rms_fermi_velocity_1e5_m_per_s": 4.5, "resistivity_times_mean_free_path_1e-16_ohm_m2": 9.88, "lowest_plasma_frequency_eV": 4.48, "highest_plasma_frequency_eV": 5.2, "resistivity_times_mean_free_path_along_best_axis_1e-16_ohm_m2": 9.26, "resistivity_times_mean_free_path_along_worst_axis_1e-16_ohm_m2": 11.4}, "structure": {"cell": {"a": 4.026, "c": 22.541}, "sites": [["Zr", "3a", 0, 0, 0], ["Ni", "6c", 0, 0, 0.1301], ["Ni", "6c", 0, 0, 0.3968], ["Ga", "6c", 0, 0, 0.2467], ["Al", "3b", 0, 0, 0.5]], "relaxed_in": "r²SCAN", "starting_structure": "a calculated one from the Alexandria database"}, "ground_state": {"method": "r²SCAN", "program": "dft", "energy_above_hull_meV_per_atom": 76, "magnetic_order": "none"}, "notes_on_the_results": {"notes": ["The plasma frequency is 5.20 eV in the ab plane and 4.48 along c, with a root mean square of 4.97. On their own k-mesh, these sums have 0.62 states per eV and atom at the Fermi level.", "The resistivity times λ is 9.26 × 10⁻¹⁶ Ω m² in the ab plane and 11.4 along c, with a harmonic mean of 9.88."]}, "run_times": {"this_property": ["r²SCAN single point with band energies (8 atoms, 500 k-points, bands at 80 k-points): 15 s on 4 vCPUs (AMD EPYC).", "r²SCAN single point with band energies, 4 runs (8 atoms, 500 k-points): from 5 s (bands at 540 k-points) to 13 s (bands at 320 k-points) on 16 vCPUs (AMD EPYC), summing to 39 s.", "BoltzTraP2, band interpolation and Boltzmann transport, 3 runs (8 atoms, 6 bands): from 6 s (80 irreducible k-points) to 8 s (213 irreducible k-points) on 4 vCPUs (AMD EPYC), summing to 21 s.", "Together these used 13 vCPU-minutes."]}}